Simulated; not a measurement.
{"formula": "Ce2Ir3Ge5", "space_group": "Ibam", "property": "altermagnetism and spin splitting", "method": {"name": "r²SCAN", "program": "dft", "known_error": "Its classing of a given order agreed with a second analysis for all 137 antiferromagnets in our tests, so it is as sure as the calculated order and structure."}, "notes": ["In the calculated order, spins are opposed in all of the Ce–Ce pairs at 4.16 Å and in none at 4.38 Å. The real crystal's pattern can be another.", "The values leave out spin–orbit coupling.", "The remaining notes are on the crystal's structure and ground state.", "r²SCAN leaves the 4f electron of trivalent Ce at the Fermi level, which can make an insulator a metal. A partly filled 4f shell has several states in r²SCAN, and a calculation can end in one that is up to 0.1 eV per atom above the lowest.", "r²SCAN can give a metal moments that are too large, or that the real one lacks, and can choose the wrong order."], "caution": "The crystal's structure or ground state is in some doubt; see the notes after the results.", "values": {"is_altermagnet": false, "largest_spin_moment_within_a_sphere_μB": 0.84, "best_other_order_less_best_altermagnet_meV_per_magnetic_atom": -4.7}, "structure": {"cell": {"a": 10.221, "b": 11.893, "c": 6.093}, "sites": [["Ce", "8j", 0.2295, 0.3677, 0], ["Ir", "4a", 0, 0, 0.25], ["Ir", "8j", 0.1109, 0.6411, 0], ["Ge", "4b", 0.5, 0, 0.25], ["Ge", "8g", 0, 0.2259, 0.25], ["Ge", "8j", 0.158, 0.1011, 0]], "relaxed_in": "r²SCAN", "starting_structure": "a calculated one from the Materials Project"}, "ground_state": {"method": "r²SCAN", "program": "dft", "energy_above_hull_meV_per_atom": 0, "magnetic_order": "antiferromagnetic", "kind_of_order_is_decided_in_this_method": false}, "notes_on_the_results": {"notes": ["It isn't an altermagnet, since an inversion takes one spin's atoms to the other's, which makes the two spins' bands the same at every k-point. Of the orders that were searched, the best altermagnet lies 4.7 meV per Ce higher. That compares the best order of each sort on the structure and k-points of the search's rougher runs, and so leaves out what each gains by relaxing.", "The remaining notes are on the crystal's structure and ground state.", "The magnetic order is undecided, since the lowest states are too close to rank with confidence."]}}